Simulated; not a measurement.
{"formula": "Ba3Si2As4", "space_group": "C2/c", "property": "point defect", "of": {"defect": "P on As's site", "site": ["As", "8f", 0.2455, 0.198, 0.2945]}, "method": {"name": "r²SCAN+rVV10 supercell at one k-point, searched from several starting structures in PBEsol, corrected for its size, and set against HSE06's band edges", "program": "VASP 6.6.1, with our DFT code for the band edges and the permittivity, and pydefect 0.10.1 for the correction", "known_error": "This sort of defect wasn't checked systematically, but donors' levels deeper than 0.1 eV were 0.4 eV from measured ones on average, and anion vacancies' 0.6 eV, and localised holes were up to 0.8 eV too deep; formation energies were 0.5 eV off for Schottky and Frenkel pairs, nearly all in halides, and a like calculation of neutral oxygen vacancies was 0.8 eV off."}, "notes": ["Charges from +2 to −2 were calculated, in a supercell of 54 atoms whose images lie 10.9 Å apart. There, at one mean-value k-point, away from Γ, VASP relaxed 16 defect structures with PBEsol, and then, with r²SCAN+rVV10, the best at each charge that the defect held. A relaxation stops, often at its first step in the second functional, once it is predicted to gain under 4 meV more in the first or 8 meV in the second, and that gain is counted. One that runs out of steps may have up to 50 meV left. The size correction (after Kumagai and Oba) uses a static permittivity of 16 to 21 by axis. Of two sites it is on the one that is lowest at a charge of 0, by 0.03 eV in PBEsol. Its other charges were started only there, and on another site its levels may differ."], "caution": "Some of these results are doubtful; see the notes after them.", "values": {"host_band_gap_eV": 1.32, "stable_charges": [1, 0], "transition_levels": [{"charges": "+1/0", "above_valence_band_eV": 0.01, "below_conduction_band_eV": 1.31}], "formation_energy_with_fermi_level_at_valence_band_top_eV": {"+1": 0.13, "0": 0.14}, "formation_energy_with_fermi_level_in_mid_gap_eV": 0.14, "growth_for_these_energies": {"favours_the_defect": "most", "chemical_potentials_from_elements_at_0_K_eV": {"P": -0.55, "As": -0.44}, "in_equilibrium_with": ["solid Ba₂SiAs₂ (structure by analogy)", "solid BaSiP₂ from Alexandria"]}, "unpaired_electrons": {"+1": 1, "0": 0}}, "structure": {"cell": {"a": 9.566, "b": 17.481, "c": 7.718, "beta": 122.58}, "sites": [["Ba", "4e", 0, 0.0565, 0.25], ["Ba", "4e", 0, 0.5659, 0.25], ["Ba", "4e", 0, 0.8097, 0.25], ["Si", "8f", 0.148, 0.3186, 0.3435], ["As", "8f", 0.2394, 0.4276, 0.2545], ["As", "8f", 0.2455, 0.198, 0.2945]], "relaxed_in": "r²SCAN+rVV10", "starting_structure": "a measured one from the Crystallography Open Database"}, "ground_state": {"method": "r²SCAN+rVV10", "program": "our DFT code", "energy_above_hull_meV_per_atom": 0, "magnetic_order": "none"}, "notes_on_the_results": {"notes": ["Aligned by the mean electrostatic potential, HSE06's valence-band top lies 0.21 eV below r²SCAN+rVV10's, and its conduction-band bottom 0.15 eV above r²SCAN+rVV10's, whose gap is 0.97 eV with the supercell's settings. Unless it is said below, a deep level stays put while those edges move, so its depth changes by that edge's shift.", "At the level (+1/0) the hole is localised on and around one As (one with 5 Ba and 1 Si neighbours), though it is at the point of spreading. Its energy is taken from the orbital that it empties, in the distorted cell with that orbital filled, since r²SCAN would spread it out, and moves with the valence-band top from r²SCAN to HSE06. In our tests holes that spread this far over their neighbours came out 0.2 to 0.3 eV too deep in a cell of the usual size.", "At a charge of 0, it has 2 Si at 2.31 Å, where As had 2 Si at 2.42 Å. At a charge of +1 the defect has the localised hole. 23% of its orbital is on one As, with 32% in all on three more As, up to 6.5 Å away. The first As's bond to Si, of 2.34 Å, lengthens by 0.02 Å, and its 5 bonds to Ba, of 3.23 to 3.37 Å, change by between −0.04 and +0.09 Å.", "These further numbers aren't settled. The distortion that traps the hole costs 0.22 eV, so that its light would peak at 1.09 eV.", "At a charge of +1 the hole is no deeper than so loose a carrier can come out too deep, so it may not be localised at all. The level (+1/0) lies so near the valence-band top that the charge +1 may not be stable. An electron that might trap itself beside it wasn't sought. Only the nearest neighbours are listed, so longer bonds may be left out.", "The remaining notes are on the crystal's structure and ground state.", "At its size, the gap in r²SCAN+rVV10 is typically 20 to 40% too narrow, by our tests, and can be under half the real one."]}, "run_times": {"this_property": ["Our DFT code, r²SCAN single point (18 atoms, 3×3×3 k-mesh): 14 s on 4 vCPUs (AMD EPYC).", "Our DFT code, r²SCAN single point (18 atoms, 80 k-points): 10 s on 16 vCPUs (AMD EPYC).", "Our DFT code, r²SCAN single point with band energies, 4 runs (18 atoms, 3×3×3 k-mesh): from 8 s (bands at 15 k-points) to 19 s (bands at 71 k-points) on 16 vCPUs (AMD EPYC), summing to 46 s.", "Our DFT code, r²SCAN single point with band energies (18 atoms, 36 k-points, bands at 4 k-points): 11 s on 4 vCPUs (AMD EPYC 9R45).", "Our DFT code, HSE06 single point with band energies (18 atoms, 36 k-points, bands at 4 k-points): 2.5 min on 32 vCPUs (AMD EPYC).", "Our DFT code, r²SCAN DFPT Γ-point phonons, permittivity and Born charges with their ground state (18 atoms, 48 k-points, further k-points of its own for the field's response): 9 s on one H100 GPU.", "pydefect, finite-size charge corrections, 21 runs: 2 to 3 s each on 4 vCPUs (AMD EPYC), summing to 46 s.", "Its runs, timed or not, include those on the perfect crystal, and any on an element, but not those behind its hull of competing phases."]}}